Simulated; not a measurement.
{"formula": "Hg2BeTe3", "space_group": "Cmc2_1", "property": "Raman spectrum", "method": {"name": "harmonic modes at Γ, from force constants by displacements in r²SCAN+rVV10, and Born charges and Raman tensors by perturbation theory in r²SCAN, with Placzek's formula for a powder's areas at 532 nm and 300 K, off resonance", "program": "The DFT code, with our own scripts for the modes, their symmetries and their areas", "known_error": "In our tests on 40 insulators, half of 110 measured Raman lines were met within 1.4%, and nine in ten within 7%; the line of largest area was the one that is measured strongest in 8 of 10 crystals (whose spectra we took from memory), and no efficiency was set against a measured one."}, "notes": ["Strongest means of largest area. Widths aren't calculated, and a narrow line may stand taller.", "Only a few kinds of bond are examined in naming a mode's motion, so it may also stretch others.", "Stability away from Γ wasn't calculated.", "The values leave out spin–orbit coupling.", "The remaining notes are on the crystal's structure and ground state.", "Without spin–orbit coupling, a narrow gap in r²SCAN+rVV10 of a compound of Sb, Te, Hg or Tl can be too wide as well as too narrow.", "With spin–orbit coupling a gap in r²SCAN+rVV10 is usually too narrow, so it needn't be nearer the real one than the gap without."], "caution": "Some of these results are doubtful; see the notes after them.", "values": {"lines_allowed_by_symmetry": 33, "strongest_line_cm-1": 72, "strongest_line_percent_of_area": 22, "strongest_line_efficiency_1e-9_per_cm_per_sr": 5800, "total_efficiency_1e-9_per_cm_per_sr": 26000, "lines": [{"frequency_cm-1": 21, "symmetry": "A1", "area_percent_of_strongest": null, "kinetic_energy_and_motion": "Hg 75%, Te 25%"}, {"frequency_cm-1": 22, "symmetry": "A2", "area_percent_of_strongest": null, "kinetic_energy_and_motion": "Hg 73%, Te 27%"}, {"frequency_cm-1": 29, "symmetry": "B1", "area_percent_of_strongest": null, "kinetic_energy_and_motion": "Hg 81%, Te 19%"}, {"frequency_cm-1": 33, "symmetry": "A2", "area_percent_of_strongest": null, "kinetic_energy_and_motion": "Hg 78%, Te 22%"}, {"frequency_cm-1": 38, "symmetry": "A1", "area_percent_of_strongest": null, "kinetic_energy_and_motion": "Hg 74%, Te 25%"}, {"frequency_cm-1": 40, "symmetry": "B2", "area_percent_of_strongest": null, "kinetic_energy_and_motion": "Hg 77%, Te 23%"}, {"frequency_cm-1": 46, "symmetry": "B1", "area_percent_of_strongest": null, "kinetic_energy_and_motion": "Hg 75%, Te 23%"}, {"frequency_cm-1": 52, "symmetry": "A2", "area_percent_of_strongest": 28, "kinetic_energy_and_motion": "Hg 70%, Te 29%"}, {"frequency_cm-1": 53, "symmetry": "B2", "area_percent_of_strongest": 5, "kinetic_energy_and_motion": "Hg 69%, Te 29%"}, {"frequency_cm-1": 72, "symmetry": "A1", "area_percent_of_strongest": 100, "kinetic_energy_and_motion": "Te 67%, Hg 28%"}, {"frequency_cm-1": 93, "symmetry": "B1", "area_percent_of_strongest": 10, "kinetic_energy_and_motion": "Hg 51%, Te 48%"}, {"frequency_cm-1": 96, "symmetry": "B2", "area_percent_of_strongest": 6, "kinetic_energy_and_motion": "Hg 56%, Te 43%"}, {"frequency_cm-1": 104, "symmetry": "A2", "area_percent_of_strongest": 17, "kinetic_energy_and_motion": "Te 70%, Hg 28%"}, {"frequency_cm-1": 113, "symmetry": "A1", "area_percent_of_strongest": 41, "kinetic_energy_and_motion": "Te 65%, Hg 34%"}, {"frequency_cm-1": 115, "symmetry": "A2", "area_percent_of_strongest": "<1", "kinetic_energy_and_motion": "Te 91%"}, {"frequency_cm-1": 117, "symmetry": "B1", "area_percent_of_strongest": 2, "kinetic_energy_and_motion": "Te 95%"}, {"frequency_cm-1": 129, "symmetry": "A1", "area_percent_of_strongest": 68, "kinetic_energy_and_motion": "Te 86%"}, {"frequency_cm-1": 129, "symmetry": "B2", "area_percent_of_strongest": 27, "kinetic_energy_and_motion": "Te 82%, Hg 18%"}, {"frequency_cm-1": 132, "symmetry": "B2", "area_percent_of_strongest": 5, "kinetic_energy_and_motion": "Te 97%"}, {"frequency_cm-1": 134, "symmetry": "A2", "area_percent_of_strongest": 5, "kinetic_energy_and_motion": "Te 79%, Hg 21%"}, {"frequency_cm-1": 137, "symmetry": "A1", "area_percent_of_strongest": 33, "kinetic_energy_and_motion": "Te 89%"}, {"frequency_cm-1": 137, "symmetry": "B1", "area_percent_of_strongest": 11, "kinetic_energy_and_motion": "Te 80%, Hg 20%"}, {"frequency_cm-1": 140, "symmetry": "B2", "area_percent_of_strongest": 6, "kinetic_energy_and_motion": "Te 81%, Hg 19%"}, {"frequency_cm-1": 140, "symmetry": "A2", "area_percent_of_strongest": 7, "kinetic_energy_and_motion": "Te 80%, Hg 20%"}, {"frequency_cm-1": 146, "symmetry": "B1", "area_percent_of_strongest": 3, "kinetic_energy_and_motion": "Te 83%, Hg 17%"}, {"frequency_cm-1": 147, "symmetry": "A1", "area_percent_of_strongest": 18, "kinetic_energy_and_motion": "Te 85%"}, {"frequency_cm-1": 150, "symmetry": "B2", "area_percent_of_strongest": "<1", "kinetic_energy_and_motion": "Te 92%"}, {"frequency_cm-1": 409, "symmetry": "A1", "area_percent_of_strongest": 11, "kinetic_energy_and_motion": "Be 94%; stretches Be–Te"}, {"frequency_cm-1": 418, "symmetry": "B2", "area_percent_of_strongest": 2, "kinetic_energy_and_motion": "Be 97%; stretches Be–Te"}, {"frequency_cm-1": 419, "symmetry": "A1", "area_percent_of_strongest": 13, "kinetic_energy_and_motion": "Be 97%; stretches Be–Te"}, {"frequency_cm-1": 426, "symmetry": "B1", "area_percent_of_strongest": 3, "kinetic_energy_and_motion": "Be 96%; stretches Be–Te"}, {"frequency_cm-1": 435, "symmetry": "A2", "area_percent_of_strongest": 20, "kinetic_energy_and_motion": "Be 96%; stretches Be–Te"}, {"frequency_cm-1": 444, "symmetry": "B2", "area_percent_of_strongest": 8, "kinetic_energy_and_motion": "Be 97%; stretches Be–Te"}], "optical_modes_by_where_symmetry_allows_them": {"Raman": "8A2", "Raman and infrared": "9A1 + 7B1 + 9B2"}, "mean_electronic_permittivity": 10.25}, "structure": {"cell": {"a": 13.102, "b": 7.596, "c": 7.195}, "sites": [["Hg", "8b", 0.1584, 0.1696, 0], ["Be", "4a", 0, 0.3459, 0.494], ["Te", "4a", 0, 0.3686, 0.8377], ["Te", "8b", 0.1506, 0.1866, 0.391]], "relaxed_in": "r²SCAN+rVV10", "starting_structure": "a calculated one from the Open Quantum Materials Database"}, "ground_state": {"method": "r²SCAN+rVV10", "program": "dft", "energy_above_hull_meV_per_atom": 13, "magnetic_order": "none"}, "notes_on_the_results": {"notes": ["Its lines under 50 cm⁻¹ aren't counted among the strongest, in the shares or in the efficiencies. They lie close to the laser's own line, and their areas go nearly as the inverse square of an unsure frequency. As calculated, and in percent of the strongest line above 50 cm⁻¹, those areas are 101 at 21, 35 at 22, under 1 at 29, 7 at 33, 79 at 38, 11 at 40 and 16 at 46 cm⁻¹.", "The line at 129 cm⁻¹ is 68% as strong as the strongest, so the calculation's error could make them change places.", "In the vibration at 72 cm⁻¹, with the largest move of an atom taken as 0.1 Å, the first-order changes of length include −0.03 to +0.05 Å for Hg–Te (2.82 to 2.84 Å long, and changing most at 2.82).", "For the three strongest lines above 50 cm⁻¹, the sites with at least 15% of the kinetic energy are: Te1 (64%) and Hg (28%) in the A1 line at 72 cm⁻¹; Te2 (47%) and Te1 (39%) in the A1 line at 129 cm⁻¹; Te2 (56%) and Hg (34%) in the A1 line at 113 cm⁻¹. An element's sites are numbered in the structure's order.", "With a least direct gap of only 0.81 eV in r²SCAN+rVV10, the Raman strengths are rough, and in our test a gap of 1.2 eV gave ZnO the wrong strongest line. They grow fast as a gap narrows, so any error in the gap shows in them, and a laser of 2.33 eV that is near the real gap, or above it, gives other strengths, by resonance.", "Polar modes are given at their transverse frequencies, with only the Raman area that is scattered within about 15 cm⁻¹ of those. Their longitudinal and oblique waves scatter at other frequencies, up to 450 cm⁻¹, and are left out of the lines, the total and the shares."]}, "run_times": {"this_property": ["r²SCAN+rVV10 finite-difference Γ-point phonons with their ground state (12 atoms, 72 k-points): 3.3 min on 16 vCPUs (AMD EPYC).", "r²SCAN DFPT permittivity and Born charges with their ground state (12 atoms, 72 k-points, further k-points of its own for the field's response): 99 s on 16 vCPUs (AMD EPYC).", "r²SCAN DFPT Raman tensors and χ⁽²⁾ with their ground state (12 atoms, 36 k-points, 6×6×6 k-mesh for the density and further k-points of its own for the field's response): 24 min on 16 vCPUs (AMD EPYC).", "Together these used 7.8 vCPU-hours."]}}